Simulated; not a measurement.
{"formula": "LaB2O4Cl", "space_group": "P-1", "property": "infrared spectrum", "method": {"name": "r²SCAN, from the harmonic vibrations at Γ and the Born charges", "program": "dft", "known_error": "In our tests of r²SCAN on 200 measured infrared and Raman lines of 41 crystals, half of the frequencies were within 1.6% and nine in ten within 7%, soft ones worst, but no intensity was compared with a measurement."}, "notes": ["By symmetry, the optical modes are 24Ag, seen in Raman spectra alone; and 21Au, seen in infrared spectra alone.", "Only a few kinds of bond are examined in naming a mode's motion, so it may also stretch others.", "The lines are at their harmonic, transverse frequencies. Stability away from Γ wasn't calculated. Intensities are areas, averaged over directions and for a mole of the formula as it's written. A relative one has the largest as 100, and is null where symmetry forbids the line. Only the main shares of the kinetic energy are given.", "The remaining notes are on the crystal's structure and ground state.", "The gap in r²SCAN is typically 20 to 30% too narrow, by our tests."], "caution": "Some of these results are doubtful; see the notes after them.", "values": {"infrared_active_lines": 21, "strongest_line_cm-1": 1387, "its_intensity_km_per_mol": 2294, "total_intensity_km_per_mol": 7289, "highest_polar_longitudinal_frequency_cm-1": 1565, "lines": [{"frequency_cm-1": 68, "symmetry": "Ag", "relative_intensity": null, "raman_active": true, "kinetic_energy": "La 74%, O 18%"}, {"frequency_cm-1": 81, "symmetry": "Ag", "relative_intensity": null, "raman_active": true, "kinetic_energy": "La 78%"}, {"frequency_cm-1": 88, "symmetry": "Au", "relative_intensity": 2, "raman_active": false, "kinetic_energy": "Cl 79%"}, {"frequency_cm-1": 118, "symmetry": "Ag", "relative_intensity": null, "raman_active": true, "kinetic_energy": "La 43%, O 41%"}, {"frequency_cm-1": 127, "symmetry": "Ag", "relative_intensity": null, "raman_active": true, "kinetic_energy": "Cl 94%"}, {"frequency_cm-1": 129, "symmetry": "Au", "relative_intensity": 5, "raman_active": false, "kinetic_energy": "Cl 36%, La 29%, O 27%"}, {"frequency_cm-1": 132, "symmetry": "Au", "relative_intensity": 2, "raman_active": false, "kinetic_energy": "Cl 47%, O 28%, La 15%"}, {"frequency_cm-1": 145, "symmetry": "Au", "relative_intensity": 11, "raman_active": false, "kinetic_energy": "O 43%, La 38%"}, {"frequency_cm-1": 154, "symmetry": "Ag", "relative_intensity": null, "raman_active": true, "kinetic_energy": "O 41%, La 31%, Cl 18%"}, {"frequency_cm-1": 162, "symmetry": "Ag", "relative_intensity": null, "raman_active": true, "kinetic_energy": "O 53%, Cl 20%, B 16%"}, {"frequency_cm-1": 171, "symmetry": "Ag", "relative_intensity": null, "raman_active": true, "kinetic_energy": "Cl 46%, O 37%"}, {"frequency_cm-1": 179, "symmetry": "Au", "relative_intensity": 1, "raman_active": false, "kinetic_energy": "O 91%"}, {"frequency_cm-1": 189, "symmetry": "Ag", "relative_intensity": null, "raman_active": true, "kinetic_energy": "Cl 42%, O 34%"}, {"frequency_cm-1": 190, "symmetry": "Au", "relative_intensity": 6, "raman_active": false, "kinetic_energy": "Cl 46%, O 45%"}, {"frequency_cm-1": 203, "symmetry": "Ag", "relative_intensity": null, "raman_active": true, "kinetic_energy": "O 50%, La 25%"}, {"frequency_cm-1": 206, "symmetry": "Au", "relative_intensity": 11, "raman_active": false, "kinetic_energy": "O 41%, La 36%"}, {"frequency_cm-1": 213, "symmetry": "Ag", "relative_intensity": null, "raman_active": true, "kinetic_energy": "O 51%, Cl 33%"}, {"frequency_cm-1": 225, "symmetry": "Ag", "relative_intensity": null, "raman_active": true, "kinetic_energy": "O 89%"}, {"frequency_cm-1": 227, "symmetry": "Au", "relative_intensity": 2, "raman_active": false, "kinetic_energy": "O 76%"}, {"frequency_cm-1": 291, "symmetry": "Ag", "relative_intensity": null, "raman_active": true, "kinetic_energy": "O 82%"}, {"frequency_cm-1": 331, "symmetry": "Au", "relative_intensity": 3, "raman_active": false, "kinetic_energy": "O 89%"}, {"frequency_cm-1": 337, "symmetry": "Au", "relative_intensity": 2, "raman_active": false, "kinetic_energy": "O 79%"}, {"frequency_cm-1": 351, "symmetry": "Ag", "relative_intensity": null, "raman_active": true, "kinetic_energy": "O 92%"}, {"frequency_cm-1": 392, "symmetry": "Ag", "relative_intensity": null, "raman_active": true, "kinetic_energy": "O 95%"}, {"frequency_cm-1": 396, "symmetry": "Au", "relative_intensity": 2, "raman_active": false, "kinetic_energy": "O 95%"}, {"frequency_cm-1": 624, "symmetry": "Ag", "relative_intensity": null, "raman_active": true, "kinetic_energy": "B 84%, O 16%"}, {"frequency_cm-1": 632, "symmetry": "Au", "relative_intensity": 8, "raman_active": false, "kinetic_energy": "B 73%, O 27%"}, {"frequency_cm-1": 650, "symmetry": "Au", "relative_intensity": 9, "raman_active": false, "kinetic_energy": "O 69%, B 31%"}, {"frequency_cm-1": 658, "symmetry": "Ag", "relative_intensity": null, "raman_active": true, "kinetic_energy": "O 70%, B 29%"}, {"frequency_cm-1": 659, "symmetry": "Au", "relative_intensity": 12, "raman_active": false, "kinetic_energy": "B 72%, O 27%"}, {"frequency_cm-1": 696, "symmetry": "Ag", "relative_intensity": null, "raman_active": true, "kinetic_energy": "O 64%, B 36%"}, {"frequency_cm-1": 718, "symmetry": "Au", "relative_intensity": 4, "raman_active": false, "kinetic_energy": "O 82%, B 18%"}, {"frequency_cm-1": 721, "symmetry": "Ag", "relative_intensity": null, "raman_active": true, "kinetic_energy": "O 72%, B 28%"}, {"frequency_cm-1": 738, "symmetry": "Au", "relative_intensity": 4, "raman_active": false, "kinetic_energy": "O 85%, B 15%"}, {"frequency_cm-1": 750, "symmetry": "Ag", "relative_intensity": null, "raman_active": true, "kinetic_energy": "O 64%, B 36%"}, {"frequency_cm-1": 1091, "symmetry": "Au", "relative_intensity": 3, "raman_active": false, "kinetic_energy": "O 97%", "motion": "stretches B–O"}, {"frequency_cm-1": 1091, "symmetry": "Ag", "relative_intensity": null, "raman_active": true, "kinetic_energy": "O 98%", "motion": "stretches B–O"}, {"frequency_cm-1": 1195, "symmetry": "Au", "relative_intensity": 83, "raman_active": false, "kinetic_energy": "B 53%, O 47%", "motion": "stretches B–O"}, {"frequency_cm-1": 1196, "symmetry": "Ag", "relative_intensity": null, "raman_active": true, "kinetic_energy": "B 55%, O 45%", "motion": "stretches B–O"}, {"frequency_cm-1": 1218, "symmetry": "Au", "relative_intensity": 6, "raman_active": false, "kinetic_energy": "B 88%", "motion": "stretches B–O"}, {"frequency_cm-1": 1223, "symmetry": "Ag", "relative_intensity": null, "raman_active": true, "kinetic_energy": "B 86%", "motion": "stretches B–O"}, {"frequency_cm-1": 1381, "symmetry": "Ag", "relative_intensity": null, "raman_active": true, "kinetic_energy": "B 71%, O 29%", "motion": "stretches B–O"}, {"frequency_cm-1": 1387, "symmetry": "Au", "relative_intensity": 100, "raman_active": false, "kinetic_energy": "B 72%, O 28%", "motion": "stretches B–O"}, {"frequency_cm-1": 1452, "symmetry": "Au", "relative_intensity": 42, "raman_active": false, "kinetic_energy": "B 71%, O 29%", "motion": "stretches B–O"}, {"frequency_cm-1": 1462, "symmetry": "Ag", "relative_intensity": null, "raman_active": true, "kinetic_energy": "B 70%, O 30%", "motion": "stretches B–O"}]}, "structure": {"cell": {"a": 4.238, "b": 6.629, "c": 8.203, "alpha": 82.04, "beta": 89.29, "gamma": 72.12}, "sites": [["La", "2i", 0.2137, 0.0321, 0.2219], ["B", "2i", 0.1662, 0.3502, 0.8539], ["B", "2i", 0.4368, 0.4378, 0.1919], ["O", "2i", 0.0992, 0.4649, 0.1756], ["O", "2i", 0.1617, 0.1547, 0.9201], ["O", "2i", 0.366, 0.7626, 0.7926], ["O", "2i", 0.4773, 0.3752, 0.8199], ["Cl", "2i", 0.1479, 0.2028, 0.543]], "relaxed_in": "r²SCAN", "starting_structure": "a measured one from the Crystallography Open Database"}, "ground_state": {"method": "r²SCAN", "program": "dft", "energy_above_hull_meV_per_atom": 0, "magnetic_order": "none"}, "notes_on_the_results": {"notes": ["The second strongest line, at 1195 cm⁻¹, is 83% as strong as the strongest, so a small error could make them change places.", "The Born charges, as means over directions and each element's atoms, are 4.16 for La, 2.40 for B, −1.93 for O and −1.26 for Cl. A line's dipole needn't follow from the mean Born charges, since their principal values run from 0.91 to 3.35 for B, from −3.07 to −0.76 for O and from −1.73 to −0.84 for Cl."]}, "run_times": {"this_property": ["r²SCAN DFPT Γ-point phonons, permittivity and Born charges with their ground state (16 atoms, 48 k-points, further k-points of its own for the field's response): 26 s on 16 vCPUs (AMD EPYC)."]}}